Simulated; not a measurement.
{"formula": "HfCr6Ga6", "space_group": "Imm2", "property": "altermagnetism and spin splitting", "method": {"name": "r²SCAN", "program": "dft", "known_error": "Its classing of a given order agreed with a second analysis for all 137 antiferromagnets in our tests, so it is as sure as the calculated order and structure."}, "notes": ["These values belong to the calculated collinear order, which may well not be the real one, and another order would have others.", "The values leave out spin–orbit coupling.", "The remaining notes are on the crystal's structure and ground state.", "r²SCAN puts the magnetic metals Cr, Fe and Co too low in energy beside many of their compounds, so one that has been made can seem unstable, most of all where that element is among its competing phases.", "r²SCAN can give a metal moments that are too large, or that the real one lacks, and can choose the wrong order.", "r²SCAN's large moments on Cr made several metals' volumes over 5% too large in our tests."], "structure": {"cell": {"a": 8.618, "b": 8.987, "c": 5.204}, "sites": [["Hf", "2a", 0, 0, 0], ["Cr", "4c", 0.244, 0, 0.4614], ["Cr", "8e", 0.2439, 0.2591, 0.7597], ["Ga", "4c", 0.3313, 0, 0.9713], ["Ga", "4d", 0, 0.168, 0.4964], ["Ga", "4d", 0, 0.3391, 0.0332]], "relaxed_in": "r²SCAN", "starting_structure": "a calculated one from the Alexandria database"}, "values": {"is_altermagnet": false, "largest_spin_moment_within_a_sphere_μB": 2.74, "best_other_order_less_best_altermagnet_meV_per_magnetic_atom": -167}, "ground_state": {"method": "r²SCAN", "program": "dft", "energy_above_hull_meV_per_atom": 97, "magnetic_order": "antiferromagnetic"}, "notes_on_the_results": {"notes": ["In the calculated order, spins are opposed in all of the Cr1–Cr2 pairs at 2.41 Å and in all of the Cr2–Cr2 pairs at 2.61 Å. An element's sites are numbered as they come in the structure. The real crystal's pattern can be another.", "It isn't an altermagnet, since a translation takes one spin's atoms to the other's, which makes the two spins' bands the same at every k-point. Of the orders that were searched, the best altermagnet lies 167 meV per Cr higher. That compares the best order of each sort on the structure and k-points of the search's rougher runs, and so leaves out what each gains by relaxing.", "The remaining notes are on the crystal's structure and ground state.", "The crystal's relaxation began in space group Immm with 13 atoms in the primitive cell, and didn't keep that symmetry."]}}